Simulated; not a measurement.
{"formula": "SrLa2Au2", "space_group": "P4/mbm", "property": "electric field gradients and quadrupole couplings", "method": {"name": "r²SCAN", "program": "dft", "known_error": "These runs use's own PAW data, which differ from the ground state's."}, "notes": ["The gradients are for atoms at rest. Vzz is the tensor's principal value of largest size. A coupling is the size of eQVzz/h, for the isotope's tabulated quadrupole moment Q (Stone, IAEA, INDC(NDS)-0833, 2021).", "Spin–orbit coupling is left out, which can move the gradients at and beside Au. In our tests it moved some heavy elements' by next to nothing, and Bi's in Bi₂Se₃ by over half."], "caution": "Some of these results are doubtful; see the notes after them.", "values": {"sites": {"Sr": {"Vzz_1e21_V_per_m2": 6.0, "asymmetry": 0.0, "isotope": "87Sr", "quadrupole_coupling_size_MHz": 44.3, "highest_NQR_line_MHz": 7.38}, "La": {"Vzz_1e21_V_per_m2": 6.62, "asymmetry": 0.55, "isotope": "139La", "quadrupole_coupling_size_MHz": 33.0, "highest_NQR_line_MHz": 6.85}, "Au": {"Vzz_1e21_V_per_m2": 14.8, "asymmetry": 0.3, "Vzz_axis": "along c", "isotope": "197Au", "quadrupole_coupling_size_MHz": 195, "highest_NQR_line_MHz": 99.1}}}, "structure": {"cell": {"a": 8.627, "c": 4.051}, "sites": [["Sr", "2a", 0, 0, 0], ["La", "4h", 0.1569, 0.6569, 0.5], ["Au", "4g", 0.3677, 0.8677, 0]], "relaxed_in": "r²SCAN", "starting_structure": "a calculated one from the Alexandria database"}, "ground_state": {"method": "r²SCAN", "program": "dft", "energy_above_hull_meV_per_atom": 56, "magnetic_order": "none"}, "notes_on_the_results": {"notes": ["By Löwdin's projections in the DFT code, Au's d orbitals hold 9.59 electrons, and dxy + dx²−y² − (dxz + dyz)/2 − dz² is −0.01, with z along the axis of Vzz. These counts move charge from anions to cations, so they compare only between sites with like neighbours, and to about 0.03 electron. A positive imbalance makes Vzz more positive, but uneven p orbitals, which aren't counted, often outweigh it.", "The gradient at Au is less sure than the known error says. Those of linear gold(I) were 11 to 38% too small, and those of square-planar gold(III) up to 1.9 mm/s off, most of all where the measured one is near zero.", "At Sr and La, a coarser mesh of k-points may change the gradient by up to a quarter, or by 0.04 × 10²¹ V/m² where it is small."]}, "run_times": {"this_property": ["r²SCAN single point with electric field gradients (10 atoms, 1,274 k-points): 75 s on 4 vCPUs (Intel Xeon).", "r²SCAN single point with electric field gradients on a coarser k-mesh as a check (10 atoms, 648 k-points): 2.0 min on 4 vCPUs (Intel Xeon).", "r²SCAN single point (10 atoms, 300 k-points): 36 s on 4 vCPUs (AMD EPYC).", "Together these used 15 vCPU-minutes."]}}